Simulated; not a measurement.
{"formula": "Y5Tl3", "space_group": "P6_3/mcm", "property": "Bader charges", "method": {"name": "r²SCAN, with Bader's analysis of the density", "program": "our DFT code", "known_error": "In our tests on over 100 crystals, our DFT code's and VASP's mean charges of an element differed by 0.01 e in the median, and by about 0.3 e at most, in perchlorates, where our DFT code's match a calculation with all the electrons."}, "notes": ["Sites are numbered by element in the order of the structure's list, and are given only where an element's atoms differ by 0.05 e or more.", "A Bader charge is not an oxidation state: in a salt it's usually smaller, and in an alloy it also counts how the atoms share the space.", "Our own script averages the atoms' charges, and gives any maximum of the density on a bond between two like atoms of a non-metal or metalloid to those atoms.", "Electrons between the atoms, as in an electride, count as an atom's unless the density has a maximum there.", "The values leave out spin–orbit coupling."], "caution": "The crystal's structure or ground state is in some doubt; see the notes after the results.", "values": {"mean_charges_e": {"Y": 1.37, "Tl": -2.29}, "charges_of_unlike_sites_e": {"Y1": 1.51, "Y2": 1.28}, "mean_basin_volumes_Å3": {"Y": 21.1, "Tl": 43.0}}, "structure": {"cell": {"a": 9.002, "c": 6.68}, "sites": [["Y", "4d", "1/3", "2/3", 0], ["Y", "6g", 0.2385, 0, 0.25], ["Tl", "6g", 0.5985, 0, 0.25]], "relaxed_in": "r²SCAN", "starting_structure": "a calculated one from the Materials Project"}, "ground_state": {"method": "r²SCAN", "program": "our DFT code", "energy_above_hull_meV_per_atom": 10, "magnetic_order": "none"}, "notes_on_the_results": {"notes": ["The remaining notes are on the crystal's structure and ground state.", "Learned potentials relaxed some other structures of this formula and put them higher, and DFT didn't calculate them, so one may still be lower."]}, "run_times": {"this_property": ["Our DFT code, r²SCAN single point with Bader charges (16 atoms, 288 k-points): 16 s on 16 vCPUs (AMD EPYC)."]}}